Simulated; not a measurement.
{"series": "Permittivity and gap: perovskite SrMO₃ with 1 W for M and 1 Sr vacancy in 8 formula units, in the lowest arrangement found, stress-free", "what_changes": "M", "about": "These values are gathered from the members' own records, and the series may have further members that aren't given here. A pair of members is compared in the methods that have both. The methods disagree on it if two put it in opposite orders, each by more than any stated margin, and it's otherwise too close to tell if one is within that margin. Signs are counted likewise. A percentage is null where the mean size is within the margin. Agreement between methods doesn't show that they're right.", "quantities": [{"quantity": "1000 over the mean static permittivity", "methods_and_checks": [{"for": ["Hf", "Zr"], "about": "DFT in VASP at 0 K, in small ordered cells, from structures that the learned potential PET-MAD proposed. Each functional has its own relaxations. A ferroelectric cell's permittivity is that of one frozen domain. So a dopant or strain that makes it more polar can lower it here, and yet raise it at room temperature, by bringing the Curie point nearer. No such permittivity has a check against measurements. Of the checks against measurements that bear on such cells, r²SCAN+rVV10 passed 2 and missed 1, as the members' records say. It missed the check of changes with doping and alloying. A doped cell is one arrangement in one shape of cell, either of which can decide the sign of a change."}, {"for": ["Ti"], "about": "DFT in VASP at 0 K, in small ordered cells, from structures that the learned potential PET-MAD proposed. Each functional has its own relaxations. A ferroelectric cell's permittivity is that of one frozen domain. So a dopant or strain that makes it more polar can lower it here, and yet raise it at room temperature, by bringing the Curie point nearer. No such permittivity has a check against measurements. Of the checks against measurements that bear on such cells, r²SCAN+rVV10 passed 2 and missed 3, as the members' records say. It missed the check of changes with doping and alloying. A doped cell is one arrangement in one shape of cell, either of which can decide the sign of a change. Undoped SrTiO₃ is slightly ferroelectric here in r²SCAN+rVV10 and PBEsol, but not in the LDA, so a change that undoes this can raise its permittivity. The real crystal isn't polar even when cold, because of its ions' quantum motion, which is left out here."}], "members": [{"member": "Hf", "note": "By formal charges, its ions' shifts give a polarisation in µC/cm² of 5.4 in r²SCAN+rVV10, 5.9 in PBEsol and 6.2 in the LDA. Its own record lists a doubt.", "r²SCAN+rVV10": 27.7, "PBEsol": 25.6, "LDA": 29.4}, {"member": "Ti", "note": "By formal charges, its ions' shifts give a polarisation in µC/cm² of 12.6 in r²SCAN+rVV10, 14.6 in PBEsol and 11.4 in the LDA. Its own record lists a doubt.", "r²SCAN+rVV10": 8.2, "PBEsol": 8.5, "LDA": 8.8}, {"member": "Zr", "note": "By formal charges, its ions' shifts give a polarisation in µC/cm² of 6.9 in r²SCAN+rVV10, 7.3 in PBEsol and 7.3 in the LDA. Its own record lists a doubt.", "r²SCAN+rVV10": 23.3, "PBEsol": 21.4, "LDA": 25.9}], "agreement": {"margin": 0.4, "all methods": {"on_each_member's_sign": {"agree": 3, "disagree": 0}, "on_each_pair's_order": {"agree": 3, "disagree": 0}}, "PBEsol against r²SCAN+rVV10": {"on_each_member's_sign": {"agree": 3, "disagree": 0}, "on_each_pair's_order": {"agree": 3, "disagree": 0}, "mean_difference": -1.23, "mean_absolute_difference_as_percent_of_the_mean_size": 7.3, "mean_absolute_difference_in_changes_between_members_as_percent_of_their_mean_size": 12.3}, "LDA against r²SCAN+rVV10": {"on_each_member's_sign": {"agree": 3, "disagree": 0}, "on_each_pair's_order": {"agree": 3, "disagree": 0}, "mean_difference": 1.63, "mean_absolute_difference_as_percent_of_the_mean_size": 8.3, "mean_absolute_difference_in_changes_between_members_as_percent_of_their_mean_size": 10.3}}}, {"quantity": "the permittivity between fields of ±1 MV/cm along the most polarisable axis", "methods_and_checks": [{"for": ["Hf", "Zr"], "about": "DFT in VASP at 0 K, in small ordered cells, from structures that the learned potential PET-MAD proposed. Each functional has its own relaxations. For such cells it has no check against measurements. A doped cell is one arrangement in one shape of cell, either of which can decide the sign of a change."}, {"for": ["Ti"], "about": "DFT in VASP at 0 K, in small ordered cells, from structures that the learned potential PET-MAD proposed. Each functional has its own relaxations. Of the checks against measurements that bear on such cells, r²SCAN+rVV10 passed none and missed 1, as the members' records say. A doped cell is one arrangement in one shape of cell, either of which can decide the sign of a change."}], "members": [{"member": "Hf", "note": "Its own record lists a doubt.", "r²SCAN+rVV10": 38.9, "PBEsol": 43.7, "LDA": 37.5}, {"member": "Ti", "note": "The field switches it in r²SCAN+rVV10 and PBEsol. Its own record lists a doubt.", "r²SCAN+rVV10": 224.0, "PBEsol": 227.0, "LDA": 183.0}, {"member": "Zr", "note": "Its own record lists a doubt.", "r²SCAN+rVV10": 49.5, "PBEsol": 55.5, "LDA": 44.7}], "agreement": {"margin": 5.5, "all methods": {"on_each_member's_sign": {"agree": 3, "disagree": 0}, "on_each_pair's_order": {"agree": 3, "disagree": 0}}, "PBEsol against r²SCAN+rVV10": {"on_each_member's_sign": {"agree": 3, "disagree": 0}, "on_each_pair's_order": {"agree": 3, "disagree": 0}, "mean_difference": 4.6, "mean_absolute_difference_as_percent_of_the_mean_size": 4.4, "mean_absolute_difference_in_changes_between_members_as_percent_of_their_mean_size": 1.6}, "LDA against r²SCAN+rVV10": {"on_each_member's_sign": {"agree": 3, "disagree": 0}, "on_each_pair's_order": {"agree": 3, "disagree": 0}, "mean_difference": -15.7, "mean_absolute_difference_as_percent_of_the_mean_size": 15.1, "mean_absolute_difference_in_changes_between_members_as_percent_of_their_mean_size": 21.4}}}, {"quantity": "the gap, in eV", "methods_and_checks": ["DFT in VASP at 0 K, in small ordered cells, from structures that the learned potential PET-MAD proposed. Each functional has its own relaxations, but for the hybrids and any G₀W₀, which are on the r²SCAN+rVV10 structures. Of the checks against measurements that bear on such cells, HSE06 passed 1 and missed none, as the members' records say. A doped cell is one arrangement in one shape of cell, either of which can decide the sign of a change."], "members": [{"member": "Hf", "note": "Its own record lists a doubt.", "r²SCAN+rVV10": 2.88, "PBEsol": 2.53, "LDA": 2.5, "HSE06": 3.89, "dielectric-dependent hybrid": 4.38}, {"member": "Ti", "note": "Its own record lists a doubt.", "r²SCAN+rVV10": 2.07, "PBEsol": 1.77, "LDA": 1.7, "HSE06": 3.1, "dielectric-dependent hybrid": 3.11}, {"member": "Zr", "note": "Its own record lists a doubt.", "r²SCAN+rVV10": 2.88, "PBEsol": 2.5, "LDA": 2.49, "HSE06": 3.89, "dielectric-dependent hybrid": 4.3}], "agreement": {"margin": 0.02, "all methods": {"on_each_member's_sign": {"agree": 3, "disagree": 0}, "on_each_pair's_order": {"agree": 2, "disagree": 0, "too_close_to_tell": 1}}, "PBEsol against r²SCAN+rVV10": {"on_each_member's_sign": {"agree": 3, "disagree": 0}, "on_each_pair's_order": {"agree": 2, "disagree": 0, "too_close_to_tell": 1}, "mean_difference": -0.343, "mean_absolute_difference_as_percent_of_the_mean_size": 13.2, "mean_absolute_difference_in_changes_between_members_as_percent_of_their_mean_size": 9.9}, "LDA against r²SCAN+rVV10": {"on_each_member's_sign": {"agree": 3, "disagree": 0}, "on_each_pair's_order": {"agree": 2, "disagree": 0, "too_close_to_tell": 1}, "mean_difference": -0.38, "mean_absolute_difference_as_percent_of_the_mean_size": 14.6, "mean_absolute_difference_in_changes_between_members_as_percent_of_their_mean_size": 2.5}, "HSE06 against r²SCAN+rVV10": {"on_each_member's_sign": {"agree": 3, "disagree": 0}, "on_each_pair's_order": {"agree": 2, "disagree": 0, "too_close_to_tell": 1}, "mean_difference": 1.02, "mean_absolute_difference_as_percent_of_the_mean_size": 39.0, "mean_absolute_difference_in_changes_between_members_as_percent_of_their_mean_size": 2.5}, "dielectric-dependent hybrid against r²SCAN+rVV10": {"on_each_member's_sign": {"agree": 3, "disagree": 0}, "on_each_pair's_order": {"agree": 2, "disagree": 0, "too_close_to_tell": 1}, "mean_difference": 1.32, "mean_absolute_difference_as_percent_of_the_mean_size": 50.6, "mean_absolute_difference_in_changes_between_members_as_percent_of_their_mean_size": 56.8}}}]}